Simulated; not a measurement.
{"formula": "Fr2KSbBr6", "space_group": "Fm-3m", "property": "spin–orbit splittings at the band edges", "method": {"name": "r²SCAN with spin–orbit coupling", "program": "dft", "known_error": "In our tests on 11 semiconductors with no atom heavier than tellurium, r²SCAN's split-off energies were typically 5% under the measured ones (in Carrier and Wei, arXiv:cond-mat/0403409), while its gaps are usually too narrow, and its spin splittings have had only one test against measurement (Sakano et al., arXiv:1205.3005)."}, "notes": ["The bands, and so the gap, were made self-consistent with spin–orbit coupling, with no atom moved.", "The crystal has an inversion, which with time reversal keeps every level twofold, so no band's spins are split.", "The remaining notes are on the crystal's structure and ground state.", "Nearly all the compounds of Fr from which the hull is built are copies of like elements' compounds, so a missing competing phase is likelier than usual.", "The gap of a halide in r²SCAN+rVV10 is typically 25 to 35% too narrow, by our tests.", "With spin–orbit coupling a gap in r²SCAN+rVV10 is usually too narrow, so it needn't be nearer the real one than the gap without."], "caution": "Some of these results are doubtful; see the notes after them.", "values": {"r²SCAN_gap_without_the_coupling_eV": 3.17, "r²SCAN_gap_with_the_coupling_eV": 3.04, "valence_top_at": "L", "conduction_bottom_at": "L", "valence_spin_splitting_meV": 0, "valence_spin_splitting_coefficient_α_eV_Å": 0, "conduction_spin_splitting_meV": 0, "conduction_spin_splitting_coefficient_α_eV_Å": 0}, "structure": {"cell": {"a": 11.683}, "sites": [["Fr", "8c", 0.25, 0.25, 0.25], ["K", "4a", 0, 0, 0], ["Sb", "4b", 0.5, 0.5, 0.5], ["Br", "24e", 0.2619, 0, 0]], "relaxed_in": "r²SCAN+rVV10", "starting_structure": "a guess, made by putting other elements into another crystal's structure, with its cell estimated from like compounds, by learned potentials and a fit to DFT's volumes"}, "ground_state": {"method": "r²SCAN+rVV10", "program": "dft", "energy_above_hull_meV_per_atom": 35, "magnetic_order": "none"}, "notes_on_the_results": {"notes": ["Without the coupling, the conduction edge at L has three levels within 653 meV. With it, the second pair of levels there lies 665 meV higher than the first, and the third 910 meV higher. The closest fit to one threefold level has a split-off energy of 491 meV. That doesn't count as a value, since levels so far apart may be unrelated, and fit by chance.", "Without the coupling, the valence edge isn't a threefold level that lies clear of the other bands, so it gets no split-off energy."]}, "run_times": {"this_property": ["r²SCAN single point, 2 runs (10 atoms): 7 s (3×3×3 k-mesh) and 11 s (5×5×5 k-mesh) on 4 vCPUs (Intel Xeon).", "r²SCAN single point with band energies, 3 runs (10 atoms, 3×3×3 k-mesh): from 17 s (bands at 11 k-points) to 20 s (bands at 22 k-points) on 4 vCPUs (Intel Xeon), summing to 57 s.", "r²SCAN+SOC single point with band energies (10 atoms, 3×3×3 k-mesh, with a search for the band edges over many further k-points): 92 s on 16 vCPUs (Intel Xeon).", "Together these used 30 vCPU-minutes."]}}